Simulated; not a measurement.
{"formula": "NaAg2SbCl6", "space_group": "R3", "property": "refractive index and optical absorption", "method": {"name": "r²SCAN+rVV10 by independent particles, moved to HSE06's gap, without excitons, local fields, phonons or spin–orbit coupling", "program": "dft", "known_error": "In our tests on 54 crystals with direct gaps over 1.2 eV, it missed the refractive index measured below the gap by 3% on average, while Abbe numbers were about a quarter too high, and absorption near the edge was often only half the measured."}, "notes": ["If p, d or f levels of Sb form a band edge, spin–orbit coupling mixes them, which can brighten a weak or forbidden transition, though not one that parity forbids, and can shrink the spread between polarisations.", "The onsets rest on HSE06's gap, which is too narrow in such halides, and leave out excitons, which lower a real edge and so take back part of that error. In our tests on five, that gap lay from 1.5 eV under the measured edge of absorption to 0.3 above it.", "Coordinates of k are in the reciprocal axes of the conventional cell.", "The remaining notes are on the crystal's structure and ground state.", "r²SCAN+rVV10 puts Cu's and Ag's filled d levels too high, so such a compound's gap is typically 1 to 2 eV too narrow, and can close.", "With spin–orbit coupling a gap in r²SCAN+rVV10 is usually too narrow, so it needn't be nearer the real one than the gap without."], "caution": "Some of these results are doubtful; see the notes after them.", "values": {"refractive_index_at_long_wavelengths": 2.0, "electronic_permittivity": 3.99, "refractive_index_at_589_nm": 2.07, "refractive_index_at_589_nm_by_polarisation": {"across c": 2.09, "along c": 2.04}, "birefringence_at_long_wavelengths": 0.045, "birefringence_at_589_nm": 0.052, "abbe_number": 19, "onset_of_direct_absorption_at_1_per_μm_eV": 4.21, "onset_above_band_gap_eV": 0.13, "onset_of_direct_absorption_at_10_per_μm_eV": 4.37, "direct_absorption_at_589_nm_per_μm": 0, "efficiency_of_an_ideal_solar_cell_0.5_μm_thick_by_direct_absorption_percent": 0.0}, "structure": {"cell": {"a": 6.924, "c": 18.053}, "sites": [["Na", "3a", 0, 0, 0], ["Ag", "3a", 0, 0, 0.2024], ["Ag", "3a", 0, 0, 0.7178], ["Sb", "3a", 0, 0, 0.5088], ["Cl", "9b", 0.0109, 0.6953, 0.0993], ["Cl", "9b", 0.0376, 0.3667, 0.265]], "relaxed_in": "r²SCAN+rVV10", "starting_structure": "a calculated one from the Alexandria database"}, "ground_state": {"method": "r²SCAN+rVV10", "program": "dft", "energy_above_hull_meV_per_atom": 37, "magnetic_order": "none"}, "notes_on_the_results": {"notes": ["Every transition is moved up by 0.88 eV, which makes the least direct gap 4.21 eV, as in HSE06. The band gap in HSE06 is 4.08 eV, and without phonons nothing is absorbed between the two.", "The transition across r²SCAN+rVV10's least direct gap, at a point near k = (0, 0, 0.33), is weak: its Kane energy 2|p|²/m is 0.58 eV, as a mean over polarisations (0.87 across c and 0.00 along c). That is summed over the 2 transitions within about 0.03 eV of the lowest. The first transition at that point whose mean Kane energy is 1 eV or more lies 0.92 eV higher.", "Some polarisation reaches 1 per μm at 4.21 eV, and at 4.33 eV all of them do, a spread of 0.12 eV. By axis, it is first reached at 4.21 eV across c and 4.33 eV along c.", "Up to 11 eV, the mean ε₂, smoothed by 0.1 eV, has peaks of 6.3 at 4.7 eV, 5.5 at 7.3 eV and 3.5 at 9.1 eV.", "Spin–orbit coupling, which is left out, narrows the least direct gap by 0.19 eV, and may move the onsets by as much."]}, "run_times": {"this_property": ["HSE06 single point with band energies (10 atoms, 25 k-points, bands at 5 k-points): 36 s on 16 vCPUs (Intel Xeon).", "r²SCAN+rVV10 single point with independent-particle optics (10 atoms, 4×4×4 k-mesh, 98 bands, k·p interpolation between the k-points): 77 s on 4 vCPUs (Intel Xeon).", "r²SCAN+rVV10 single point with independent-particle optics (10 atoms, 4×4×4 k-mesh, 1 k-point for the optics, 21 empty bands): 51 s on 4 vCPUs (Intel Xeon).", "Together these used 18 vCPU-minutes."]}}